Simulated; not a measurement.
{"material": "amorphous SiO₂/largely crystalline HfO₂ with an oxide layer of 75% Pa and 25% In", "family": "dipole layers between amorphous silica and largely crystalline hafnia", "design": {"dopant": "In", "codopant": "Pa", "share": 75}, "added_cations_1e14_per_cm2": {"In": 1.81, "Pa": 5.44}, "method": "Learned potentials made this structure. NEP89 quenched the two films, and PET-MAD relaxed them, and then, with every mass set to 25 u, melted the middle of the stack at 5000 K, held it at 3200 K for 4.5 ps, cooled it to 1400 K in 9 ps and then to 100 K, and relaxed it. r²SCAN at 500 eV (PAW, Γ point, dipole correction) then relaxed it for up to 12 steps, towards 0.12 eV/Å. Atoms tagged 0 stayed where the potentials put them, and those tagged 2 moved as one body. The undoped stacks' and crystalline oxides' values were calculated beforehand in the DFT code, with the same PAW files. A threshold shift is the vacuum step of a blank, which is the same stack with a layer of HfO₂, less this stack's.", "check_against_measurements": "This method missed its check: for six elements, differences between mean shifts were 0.32 V off, where 0.25 was allowed and predicting no change gives 0.44. That supports a large change's direction, and not its size. The other quantities are unchecked. No measured shift was compared for In. No measured shift was compared for Pa.", "limits": "There is no silicon channel, gate metal or fixed charge, and the layer was put at the interface by hand. The potentials have no explicit long-range electrostatics. PET-MAD's energies favour large dipoles more than r²SCAN's do, so it probably exaggerates differences between layers. The slab's free faces can set its gap. The melt's height is fixed by an assumed volume for each oxide, which the added thickness mostly repeats.", "note": "This is one small glass. Its step scatters from glass to glass by 0.6 to 1.2 V, depending on the layer, so only the mean of many is a prediction. A state's shares are as the DFT code divides it among the atoms, and another division would give other shares.", "zero_of_the_shifts": "The blank only adds HfO₂ to HfO₂, which should shift nothing, yet its vacuum step lies 0.26 ± 0.05 V from that of the stack with no layer, for an unknown cause. So the zero of these shifts is unsure by about that much, and those from the blank were mostly more negative than the measured ones. This layer's mean shift is negative from the blank and positive from the stack with no layer, so the calculation doesn't show which way it moves a threshold.", "threshold_shift_of_all_cells_V": {"mean": -0.176, "standard_error": 0.06, "cells": 127, "mean_from_the_stack_with_no_layer": 0.085}, "r2SCAN": {"vacuum_step_hafnia_less_silica_eV": -2.386, "slab_gap_eV": 2.277, "highest_filled_state_shares": {"O": 0.92, "Si": 0.02, "Hf": 0.0, "Pa": 0.06, "In": 0.01}, "lowest_empty_state_shares": {"O": 0.1, "Si": 0.0, "Hf": 0.01, "Pa": 0.89, "In": 0.0}, "threshold_shift_V": 1.12, "largest_force_left_eV_per_angstrom": 0.845, "dopants": {"In": {"effective_coordination_number": 4.33, "oxygen_bond_angstrom": 2.13, "share_of_its_oxygens_on_Si": 0.5, "share_of_its_oxygens_on_Hf": 0.6}, "Pa": {"effective_coordination_number": 4.51, "oxygen_bond_angstrom": 2.124, "share_of_its_oxygens_on_Si": 0.44, "share_of_its_oxygens_on_Hf": 0.48}}, "Si_O_Si_bridges": 35, "oxygens_on_one_Si": 26, "O_O_bonds": 0}, "structure_from_the_learned_potentials": {"cell_angstrom": [10.5, 10.5, 30.0], "elements": "O O Si O O O O O O Si Si O Si Si Si O O O Si O O O Si O O O Si Si O O Si O O O Si O Si O O Si O O O O O Si O Si O Si Si O O Si Si Si O O O O O Si O O O O Si Si O O O O Hf O O Hf Hf O O Hf O O O Hf O O O O O O O O O Hf O O O Hf Hf O O Hf O Hf O O Hf O Hf O Hf O O O Hf O Hf Hf O O O O O Hf Hf O Hf Hf Hf Hf O O O O O O Hf O O O O Hf O O Pa O O In O O O Pa O Pa Pa O O O O O O O O O O O In Pa Pa O", "tags": "01111011100000101111101111100001011011100010001001100011011011101101010121122121111122211211222211222111122221212111122222112112111111221122222211111111111111111111111111", "positions_angstrom": [[4.499, 5.243, 8.298], [2.088, 2.661, 9.836], [1.765, 0.552, 13.167], [10.095, 5.658, 16.046], [6.947, 6.043, 19.063], [5.368, 9.921, 8.128], [0.838, 10.002, 14.03], [7.415, 5.845, 15.985], [7.66, 6.905, 11.057], [0.792, 3.009, 8.949], [7.914, 2.068, 6.674], [8.447, 5.785, 8.808], [2.76, 0.124, 5.934], [0.438, 2.083, 6.164], [8.86, 6.843, 9.952], [2.792, 8.955, 5.521], [2.494, 5.956, 9.86], [9.023, 8.389, 9.443], [1.4, 6.336, 10.997], [10.33, 6.424, 10.557], [3.418, 8.269, 15.923], [0.823, 3.657, 5.779], [2.195, 9.197, 10.805], [7.481, 3.251, 11.302], [1.701, 6.858, 14.574], [6.056, 0.926, 10.165], [4.453, 8.878, 17.032], [3.788, 9.513, 8.322], [1.086, 4.467, 8.23], [6.609, 2.054, 5.669], [2.963, 7.455, 6.351], [1.967, 7.759, 11.534], [4.731, 3.863, 6.044], [5.066, 0.712, 12.665], [4.108, 5.649, 9.833], [4.02, 1.155, 5.516], [4.403, 1.566, 13.882], [5.643, 6.844, 12.733], [3.501, 9.434, 9.9], [8.201, 5.135, 7.351], [9.337, 1.757, 5.921], [6.716, 5.608, 6.782], [2.432, 10.257, 11.96], [8.079, 3.522, 7.378], [2.84, 0.066, 7.553], [6.01, 0.874, 8.544], [5.109, 6.898, 10.158], [5.057, 2.26, 6.202], [9.622, 5.495, 6.58], [9.71, 2.478, 14.754], [6.141, 0.133, 11.604], [3.342, 8.028, 7.828], [1.396, 0.926, 5.474], [5.08, 5.308, 6.769], [1.609, 3.216, 16.269], [8.814, 6.661, 15.935], [7.493, 1.018, 7.865], [9.216, 7.218, 14.374], [3.862, 2.978, 13.196], [1.676, 6.366, 6.368], [4.246, 4.634, 11.13], [6.126, 7.433, 11.305], [10.014, 3.2, 9.909], [4.261, 6.503, 5.971], [0.892, 9.438, 9.885], [5.751, 7.93, 17.104], [0.707, 5.04, 6.718], [9.83, 9.515, 10.304], [0.707, 1.94, 7.746], [6.608, 0.838, 17.736], [5.08, 1.998, 7.815], [6.029, 9.042, 11.344], [9.023, 4.78, 22.987], [7.105, 2.436, 19.849], [3.665, 8.827, 18.463], [3.771, 2.193, 24.093], [7.271, 2.194, 24.095], [3.043, 2.624, 16.57], [5.52, 6.142, 24.468], [7.795, 2.531, 17.606], [8.7, 7.812, 17.046], [8.923, 10.428, 20.931], [3.861, 5.88, 18.26], [3.792, 5.938, 20.278], [0.267, 8.916, 22.711], [9.024, 3.338, 24.517], [3.771, 8.916, 22.708], [1.728, 4.443, 15.182], [5.266, 1.938, 15.161], [3.775, 6.194, 22.509], [5.402, 4.7, 20.861], [5.102, 7.513, 20.594], [7.265, 8.914, 22.71], [9.016, 10.028, 22.994], [7.269, 6.196, 22.509], [9.017, 0.894, 24.467], [0.982, 2.397, 20.113], [7.126, 7.635, 20.279], [5.519, 10.032, 22.997], [7.276, 3.665, 22.701], [2.02, 3.335, 24.511], [0.166, 4.17, 19.393], [5.532, 10.106, 20.872], [4.738, 1.831, 17.204], [1.056, 3.851, 17.647], [0.272, 6.196, 22.508], [5.524, 4.782, 22.986], [5.52, 0.897, 24.474], [0.268, 7.439, 24.097], [2.464, 7.5, 20.627], [3.77, 7.44, 24.097], [4.187, 1.756, 19.184], [9.015, 8.584, 24.522], [0.608, 2.122, 15.573], [8.092, 9.682, 17.151], [2.332, 4.527, 20.769], [7.352, 4.338, 20.156], [0.27, 2.192, 24.091], [2.019, 6.14, 24.464], [3.774, 3.664, 22.699], [2.019, 0.893, 24.464], [0.267, 0.945, 22.508], [9.317, 1.243, 13.79], [7.207, 0.489, 20.081], [7.266, 7.44, 24.098], [9.338, 0.519, 10.158], [0.242, 5.57, 14.113], [2.019, 10.027, 22.992], [0.346, 7.376, 20.589], [5.831, 5.803, 17.137], [8.923, 7.496, 20.938], [0.17, 8.942, 19.394], [9.148, 4.62, 20.929], [2.162, 10.257, 20.877], [3.777, 0.945, 22.51], [2.019, 8.583, 24.52], [3.766, 9.103, 20.349], [6.066, 3.662, 17.52], [7.267, 0.946, 22.511], [0.272, 3.665, 22.697], [5.516, 8.586, 24.526], [2.023, 4.779, 22.986], [9.02, 6.142, 24.466], [5.522, 3.34, 24.512], [1.497, 9.887, 16.21], [8.82, 3.938, 18.588], [7.593, 0.355, 12.279], [3.117, 2.482, 20.663], [8.572, 2.61, 15.867], [6.659, 4.155, 13.702], [1.122, 1.908, 12.576], [5.037, 4.939, 13.458], [7.462, 9.679, 15.213], [8.971, 2.186, 11.497], [0.292, 0.408, 19.747], [9.842, 10.03, 16.137], [2.976, 0.792, 14.262], [1.138, 7.987, 17.012], [7.357, 9.167, 19.079], [4.454, 5.602, 15.64], [9.719, 9.113, 11.919], [4.31, 10.439, 16.682], [1.403, 5.221, 12.22], [1.493, 0.466, 17.92], [9.83, 3.778, 13.785], [8.955, 0.852, 18.438], [2.453, 3.356, 11.661], [8.93, 9.554, 13.815], [2.371, 6.385, 16.458], [0.534, 6.063, 19.204]]}, "structure_after_r2SCAN": {"cell_angstrom": [10.5, 10.5, 30.0], "elements": "O O Si O O O O O O Si Si O Si Si Si O O O Si O O O Si O O O Si Si O O Si O O O Si O Si O O Si O O O O O Si O Si O Si Si O O Si Si Si O O O O O Si O O O O Si Si O O O O Hf O O Hf Hf O O Hf O O O Hf O O O O O O O O O Hf O O O Hf Hf O O Hf O Hf O O Hf O Hf O Hf O O O Hf O Hf Hf O O O O O Hf Hf O Hf Hf Hf Hf O O O O O O Hf O O O O Hf O O Pa O O In O O O Pa O Pa Pa O O O O O O O O O O O In Pa Pa O", "tags": "01111011100000101111101111100001011011100010001001100011011011101101010121122121111122211211222211222111122221212111122222112112111111221122222211111111111111111111111111", "positions_angstrom": [[4.499, 5.243, 8.298], [2.107, 2.668, 9.807], [1.737, 0.826, 13.058], [9.844, 5.683, 15.66], [6.881, 6.252, 18.702], [5.368, 9.921, 8.128], [0.776, 10.272, 13.881], [7.149, 5.874, 15.378], [7.737, 7.007, 10.969], [0.792, 3.009, 8.949], [7.914, 2.068, 6.674], [8.447, 5.785, 8.808], [2.76, 0.124, 5.934], [0.438, 2.083, 6.164], [8.887, 6.962, 9.814], [2.792, 8.955, 5.521], [2.556, 6.132, 9.791], [8.995, 8.512, 9.292], [1.421, 6.53, 10.86], [10.362, 6.582, 10.398], [3.368, 8.456, 15.626], [0.823, 3.657, 5.779], [2.102, 9.4, 10.713], [7.206, 3.414, 10.388], [1.5, 7.153, 14.409], [6.002, 0.862, 10.174], [4.428, 9.116, 16.685], [3.788, 9.513, 8.322], [1.086, 4.467, 8.23], [6.609, 2.054, 5.669], [2.963, 7.455, 6.351], [1.873, 7.969, 11.451], [4.731, 3.863, 6.044], [5.014, 0.663, 12.68], [4.15, 5.73, 9.799], [4.02, 1.155, 5.516], [4.381, 1.666, 13.774], [5.812, 6.608, 12.628], [3.479, 9.494, 9.896], [8.201, 5.135, 7.351], [9.337, 1.757, 5.921], [6.716, 5.608, 6.782], [2.312, 10.528, 11.813], [8.079, 3.522, 7.378], [2.84, 0.066, 7.553], [6.01, 0.874, 8.544], [5.18, 6.966, 10.083], [5.057, 2.26, 6.202], [9.622, 5.495, 6.58], [9.608, 2.732, 14.437], [6.07, 0.085, 11.605], [3.342, 8.028, 7.828], [1.396, 0.926, 5.474], [5.08, 5.308, 6.769], [1.527, 3.464, 16.003], [8.586, 6.684, 15.48], [7.493, 1.018, 7.865], [9.057, 7.341, 14.008], [3.985, 3.067, 13.0], [1.676, 6.366, 6.368], [4.262, 4.75, 11.112], [6.189, 7.402, 11.257], [10.03, 3.229, 9.939], [4.261, 6.503, 5.971], [0.822, 9.663, 9.764], [5.72, 8.157, 16.747], [0.707, 5.04, 6.718], [9.746, 9.687, 10.163], [0.707, 1.94, 7.746], [6.482, 1.009, 17.539], [5.08, 1.998, 7.815], [6.005, 8.983, 11.496], [8.88, 5.081, 22.634], [7.1, 2.599, 19.538], [3.64, 9.114, 18.117], [3.628, 2.494, 23.74], [7.128, 2.495, 23.742], [2.943, 2.814, 16.313], [5.378, 6.443, 24.115], [7.752, 2.651, 17.269], [8.422, 7.759, 16.664], [8.788, 10.711, 20.576], [3.865, 6.122, 17.922], [3.68, 6.217, 19.93], [0.124, 9.217, 22.358], [8.881, 3.638, 24.164], [3.628, 9.216, 22.355], [1.662, 4.665, 14.878], [5.286, 2.264, 14.959], [3.632, 6.495, 22.156], [5.29, 4.98, 20.509], [4.982, 7.788, 20.266], [7.123, 9.215, 22.357], [8.873, 10.329, 22.641], [7.126, 6.496, 22.156], [8.874, 1.195, 24.114], [0.869, 2.676, 19.742], [7.027, 7.758, 20.03], [5.376, 10.333, 22.644], [7.133, 3.966, 22.348], [1.877, 3.636, 24.158], [0.061, 4.466, 19.058], [5.36, 10.397, 20.535], [4.648, 2.058, 16.993], [1.119, 4.28, 17.353], [0.129, 6.497, 22.155], [5.381, 5.083, 22.633], [5.377, 1.198, 24.121], [0.125, 7.74, 23.744], [2.345, 7.767, 20.256], [3.627, 7.741, 23.744], [4.093, 2.022, 18.922], [8.872, 8.884, 24.169], [0.42, 2.431, 15.411], [8.0, 9.684, 16.872], [2.19, 4.83, 20.418], [7.208, 4.498, 19.765], [0.127, 2.493, 23.738], [1.876, 6.441, 24.111], [3.631, 3.965, 22.346], [1.877, 1.194, 24.111], [0.124, 1.246, 22.155], [9.314, 1.46, 13.48], [7.043, 0.657, 19.697], [7.123, 7.74, 23.745], [9.149, 0.661, 10.106], [0.14, 5.784, 13.781], [1.876, 10.328, 22.639], [0.221, 7.698, 20.257], [5.769, 6.018, 16.84], [8.82, 7.836, 20.706], [-0.004, 9.216, 19.015], [8.961, 4.898, 20.563], [2.014, 10.511, 20.523], [3.634, 1.246, 22.157], [1.876, 8.884, 24.167], [3.637, 9.375, 20.006], [6.036, 3.87, 17.311], [7.124, 1.246, 22.158], [0.129, 3.966, 22.344], [5.374, 8.887, 24.173], [1.88, 5.08, 22.633], [8.877, 6.443, 24.113], [5.379, 3.64, 24.159], [1.462, 9.908, 15.992], [8.787, 4.062, 18.222], [7.518, 0.42, 12.226], [2.935, 2.744, 20.352], [8.378, 2.803, 15.476], [7.036, 3.658, 13.013], [1.207, 2.257, 12.628], [5.491, 4.699, 13.403], [7.394, 9.892, 14.989], [8.544, 2.455, 11.225], [0.127, 0.678, 19.405], [9.8, 9.936, 15.891], [2.95, 0.948, 14.181], [1.202, 8.068, 16.866], [7.241, 9.276, 18.808], [4.42, 5.674, 15.338], [9.659, 9.223, 11.761], [4.294, 10.675, 16.33], [1.397, 5.415, 12.069], [1.331, 0.664, 17.598], [9.734, 4.004, 13.449], [8.87, 0.982, 18.028], [2.472, 3.554, 11.551], [8.926, 9.798, 13.608], [2.382, 6.484, 16.097], [0.313, 6.36, 18.925]]}, "run_times": ["melt and quench of 2 cells with the learned potential PET-MAD, 64 runs (170 atoms): 4,447 to 6,312 s each on 4 vCPUs (AMD EPYC).", "r²SCAN relaxation, 128 runs (170 atoms): 335 to 3,341 s each on 16 vCPUs (AMD EPYC, Intel Xeon).", "HSE06 single point, 4 runs (170 atoms): 583 to 734 s each on 16 vCPUs (AMD EPYC)."]}